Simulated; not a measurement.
{"formula": "Bi3FeO6", "space_group": "Cmc2_1", "property": "lattice thermal conductivity", "of": {"temperature_K": 300}, "method": {"name": "harmonic phonons by finite displacements in r²SCAN+U", "program": "Our DFT code for the forces and phonopy 4.13 for the interpolation, with our own scripts for the force constants and sums", "known_error": "In our tests of r²SCAN, 11 of 136 crystals with a measured structure had an imaginary mode, and in 7 crystals whose lowest mode was at 20i to 73i cm⁻¹, VASP's lay within 9 cm⁻¹ of it."}, "notes": ["The vibrations are calculated without spin–orbit coupling, which can shift them with such heavy atoms.", "The remaining notes are on the crystal's structure and ground state.", "In our tests on oxides, the gap in r²SCAN with a U missed measured ones by 0.5 eV on average, and was about as often too wide as too narrow.", "With spin–orbit coupling a gap in r²SCAN+U is usually too narrow, so it needn't be nearer the real one than the gap without.", "r²SCAN+U can choose the wrong magnetic order, or give one to a crystal that really has none."], "caution": "Some of these results are doubtful; see the notes after them.", "values": {"conductivity_W_per_m_K": null}, "structure": {"cell": {"a": 9.514, "b": 11.79, "c": 5.501}, "sites": [["Bi", "4a", 0, 0.1028, 0], ["Bi", "8b", 0.193, 0.3836, -0.0131], ["Fe", "4a", 0, 0.3062, 0.5401], ["O", "4a", 0, 0.2743, 0.2079], ["O", "4a", 0, 0.442, 0.72], ["O", "8b", 0.1526, 0.0342, 0.2521], ["O", "8b", 0.163, 0.2468, 0.701]], "relaxed_in": "r²SCAN+U (U = 2.5 eV on Fe)", "starting_structure": "a calculated one from the Alexandria database"}, "ground_state": {"method": "r²SCAN+U", "program": "our DFT code", "energy_above_hull_meV_per_atom": 70, "magnetic_order": "antiferromagnetic"}, "notes_on_the_results": {"notes": ["No conductivity was calculated, since the Boltzmann equation needs every phonon to be real.", "There are imaginary modes at 2 of the 6 wavevectors that were calculated. The lowest calculated mode is 91i cm⁻¹ at Γ. It has 73% of its kinetic energy on O and 22% on Bi. O moves furthest. So the crystal would distort at 0 K, unless zero-point motion prevents it. Heat can make such a structure stable, which harmonic phonons can't show."]}, "run_times": {"this_property": ["Our DFT code, r²SCAN+U single point, 146 runs (spin-polarised): from 32 s (20 atoms, 96 k-points) to 6.2 min (40 atoms, 48 k-points) on 16 vCPUs (AMD EPYC), summing to 4.6 h.", "Our DFT code, PBEsol+U single point, 2 runs (20 atoms, spin-polarised): 13 s (32 k-points) and 2.5 min (128 k-points) on 4 vCPUs.", "Our DFT code, PBEsol+U relaxation (20 atoms, 32 k-points, spin-polarised, 8 steps): 74 s on 4 vCPUs (Intel Xeon 6975P-C).", "Our DFT code, PBEsol+U single point with band energies, 3 runs (20 atoms, 128 k-points, spin-polarised): from 65 s (bands at 17 k-points) to 4.3 min (bands at 77 k-points) on 4 vCPUs (Intel Xeon), summing to 7.3 min.", "Our DFT code, PBEsol+U DFPT permittivity and Born charges with their ground state (20 atoms, 54 k-points, 360-point k-mesh for the field's response in a reduced basis, spin-polarised): 10 min on 32 vCPUs (AMD EPYC).", "phonopy, phonon spectrum and thermal properties from given force constants (20 atoms): 7 s on 4 vCPUs (Intel Xeon).", "phonopy, phonon density of states from given force constants (20 atoms): 5 s on 4 vCPUs (Intel Xeon).", "Together these used 80 vCPU-hours."]}}